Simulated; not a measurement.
{"formula": "KScGeBr6", "space_group": "P-31c", "property": "refractive index and optical absorption", "method": {"name": "r²SCAN+rVV10 by independent particles, moved to HSE06's gap, without excitons, local fields, phonons or spin–orbit coupling", "program": "dft", "known_error": "In our tests on 54 crystals with direct gaps over 1.2 eV, it missed the refractive index measured below the gap by 3% on average, while Abbe numbers were about a quarter too high, and absorption near the edge was often only half the measured."}, "notes": ["The onsets share the error of HSE06's gap. In our tests on 31 oxides and halides of Zn, Cd, Ga, In, Ge, Sn or Sb, HSE06's gap was nearly always narrower than the measured one, by 0.55 eV on average.", "Coordinates of k are in the reciprocal axes of the conventional cell.", "The remaining notes are on the crystal's structure and ground state.", "The gap of a halide in r²SCAN+rVV10 is typically 25 to 35% too narrow, by our tests."], "structure": {"cell": {"a": 7.052, "c": 13.704}, "sites": [["K", "2b", 0, 0, 0], ["Sc", "2c", "1/3", "2/3", 0.25], ["Ge", "2d", "2/3", "1/3", 0.25], ["Br", "12i", 0.0144, 0.3767, 0.137]], "relaxed_in": "r²SCAN+rVV10", "starting_structure": "a calculated one from the Alexandria database"}, "values": {"refractive_index_at_long_wavelengths": 1.98, "electronic_permittivity": 3.93, "refractive_index_at_589_nm": 2.07, "refractive_index_at_589_nm_by_polarisation": {"across c": 2.11, "along c": 1.99}, "birefringence_at_long_wavelengths": 0.086, "birefringence_at_589_nm": 0.12, "abbe_number": 15, "onset_of_direct_absorption_at_1_per_μm_eV": 3.83, "onset_above_band_gap_eV": 0.0, "onset_of_direct_absorption_at_10_per_μm_eV": 3.83, "direct_absorption_at_589_nm_per_μm": 0, "efficiency_of_an_ideal_solar_cell_0.5_μm_thick_by_direct_absorption_percent": 0.2}, "ground_state": {"method": "r²SCAN+rVV10", "program": "dft", "energy_above_hull_meV_per_atom": 20, "magnetic_order": "none"}, "notes_on_the_results": {"notes": ["Every transition is moved up by 0.84 eV, which makes the least direct gap 3.83 eV, as in HSE06. That is also its band gap.", "The transition across r²SCAN+rVV10's least direct gap, at a point near k = (0.41, −0.21, 0.02), is weak: its Kane energy 2|p|²/m is 0.89 eV, as a mean over polarisations (1.3 across c and 0.00 along c). That is summed over the 2 transitions within about 0.03 eV of the lowest. The first transition at that point whose mean Kane energy is 1 eV or more lies 1.32 eV higher. But absorption is strong just above that gap, so the transition across the least direct gap doesn't describe the edge.", "Some polarisation reaches 1 per μm at 3.83 eV, and at 3.95 eV all of them do, a spread of 0.12 eV. By axis, it is first reached at 3.83 eV across c and 3.95 eV along c.", "Up to 11 eV, the mean ε₂, smoothed by 0.1 eV, has peaks of 5.6 at 3.9 eV, 6.0 at 5.5 eV and 7.0 at 6.9 eV."]}, "run_times": {"this_property": ["HSE06 single point with band energies (18 atoms, 32 k-points, bands at 3 k-points): 34 s on 32 vCPUs (Intel Xeon).", "r²SCAN+rVV10 single point with independent-particle optics (18 atoms, 32 k-points, 188 bands, k·p interpolation between the k-points): 63 s on 4 vCPUs (Intel Xeon).", "r²SCAN+rVV10 single point with independent-particle optics (18 atoms, 32 k-points, 1 k-point for the optics, 52 empty bands): 44 s on 4 vCPUs (Intel Xeon).", "Together these used 25 vCPU-minutes."]}}